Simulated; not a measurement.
{"formula": "CrCo3Ni12", "space_group": "P4/mmm", "property": "electric field gradients and quadrupole couplings", "method": {"name": "r²SCAN", "program": "our DFT code", "known_error": "These runs use our DFT code's usual PAW data, as the ground state did."}, "notes": ["The gradients are for atoms at rest. Vzz is the tensor's principal value of largest size. A coupling is the size of eQVzz/h, for the isotope's tabulated quadrupole moment Q (Stone, IAEA, INDC(NDS)-0833, 2021). A site's number counts its element's sites in the structure's order.", "The gradients are those of the magnetic state, whose order, uneven filling of the orbitals or slight distortion can give a site a gradient or an asymmetry that the structure's symmetry forbids. Where it makes a site's atoms differ, the largest is given. An NQR line leaves out the hyperfine field of that order, which would split it.", "The remaining notes are on the crystal's structure and ground state.", "r²SCAN puts the magnetic metals Cr, Fe and Co too low in energy beside many of their compounds, so one that has been made can seem unstable, most of all where that element is among its competing phases.", "r²SCAN can give a metal moments that are too large, or that the real one lacks, and can choose the wrong order."], "caution": "Some of these results are doubtful; see the notes after them.", "values": {"sites": {"Cr": {"Vzz_1e21_V_per_m2": -0.21, "asymmetry": 0.0, "isotope": "53Cr", "quadrupole_coupling_size_MHz": 0.778, "highest_NQR_line_MHz": 0.389}, "Co1": {"Vzz_1e21_V_per_m2": -2.17, "asymmetry": 0.0, "Vzz_axis": "along c", "isotope": "59Co", "quadrupole_coupling_size_MHz": 22.0, "highest_NQR_line_MHz": 4.72}, "Co2": {"Vzz_1e21_V_per_m2": -4.98, "asymmetry": 0.0, "Vzz_axis": "along c", "isotope": "59Co", "quadrupole_coupling_size_MHz": 50.6, "highest_NQR_line_MHz": 10.8}, "Ni1": {"Vzz_1e21_V_per_m2": 0.71, "asymmetry": 0.0, "isotope": "61Ni", "quadrupole_coupling_size_MHz": 2.79, "highest_NQR_line_MHz": 1.39}, "Ni2": {"Vzz_1e21_V_per_m2": -0.19, "asymmetry": 0.0, "isotope": "61Ni", "quadrupole_coupling_size_MHz": 0.741, "highest_NQR_line_MHz": 0.37}, "Ni3": {"Vzz_1e21_V_per_m2": -0.39, "asymmetry": 0.0, "isotope": "61Ni", "quadrupole_coupling_size_MHz": 1.54, "highest_NQR_line_MHz": 0.769}, "Ni4": {"Vzz_1e21_V_per_m2": -1.28, "asymmetry": 1.0, "isotope": "61Ni", "quadrupole_coupling_size_MHz": 5.03, "highest_NQR_line_MHz": 2.9}, "Ni5": {"Vzz_1e21_V_per_m2": 0.72, "asymmetry": 1.0, "isotope": "61Ni", "quadrupole_coupling_size_MHz": 2.8, "highest_NQR_line_MHz": 1.62}}}, "structure": {"cell": {"a": 3.491, "c": 14.123}, "sites": [["Cr", "1a", 0, 0, 0], ["Co", "1b", 0, 0, 0.5], ["Co", "2g", 0, 0, 0.2524], ["Ni", "1c", 0.5, 0.5, 0], ["Ni", "1d", 0.5, 0.5, 0.5], ["Ni", "2h", 0.5, 0.5, 0.2518], ["Ni", "4i", 0, 0.5, 0.1287], ["Ni", "4i", 0, 0.5, 0.3761]], "relaxed_in": "r²SCAN", "starting_structure": "a calculated one from the Alexandria database"}, "ground_state": {"method": "r²SCAN", "program": "our DFT code", "energy_above_hull_meV_per_atom": 31, "magnetic_order": "ferromagnetic"}, "notes_on_the_results": {"notes": ["The gradient at Ni1, Ni2, Ni3, Ni4 and Ni5 is less sure than the known error says. In our repeats of gradients over 0.3 × 10²¹ V/m² that passed our other checks, our DFT code's and VASP's sizes differed by over a quarter at 17 of 48 sites of Ni, against 4% of the sites of most other elements.", "At Cr, Ni1, Ni2, Ni3, Ni4 and Ni5, a coarser mesh of k-points may change the gradient by up to a quarter, or by 0.04 × 10²¹ V/m² where it is small.", "Where the asymmetry is near 1, Vzz's sign and axis say little."]}, "run_times": {"this_property": ["Our DFT code, r²SCAN single point with electric field gradients (16 atoms, 1,014 k-points, spin-polarised): 2.2 min on 16 vCPUs (Intel Xeon).", "Our DFT code, r²SCAN single point with electric field gradients on a coarser k-mesh as a check (16 atoms, 512 k-points, spin-polarised): 2.8 min on 4 vCPUs (Intel Xeon).", "Together these used 47 vCPU-minutes."]}}